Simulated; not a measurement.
{"formula": "Bi2O2Se", "space_group": "I4/mmm", "property": "relaxed structure and ground state", "method": {"name": "r²SCANh", "program": "dft", "in_general": "The crystal is relaxed with density functional theory in a plane-wave PAW code, using r²SCANh, a hybrid of r²SCAN with a tenth of exact exchange, with spin. DFT starts from a learned potential's guess (PET-MAD or PET-OMat) where that lies near the starting structure, and from the starting structure too where the guess goes far. A few collinear magnetic orders are tried wherever a moment survives, and the relaxation keeps the starting symmetry unless such an order lowers it. All this is at 0 K, for perfectly ordered crystals, without zero-point energy, spin–orbit coupling, a Hubbard U or long-range dispersion forces. Here r²SCAN relaxes each crystal first and searches its magnetic orders. r²SCANh then relaxes it again on a coarser k-mesh, and its energy is corrected to the usual mesh by the change that r²SCAN shows between the two. That leaves an error of about 2 meV per atom in an insulator, and up to 20 in a metal. Where both functionals give a crystal no moments and a gap of over 0.15 eV, and r²SCAN shows that the coarser mesh displaces its structure, that is corrected in the same way.", "caveats": ["Spin–orbit coupling, which is left out, may narrow or close this gap. In our tests on 266 insulators with bismuth, pooled over methods from PBE and r²SCAN to hybrids and G₀W₀, it took 0.45 eV off the gap in the median, and up to 1.7."]}, "structure": {"cell": {"a": 3.88, "c": 12.248}, "sites": [["Bi", "4e", 0, 0, 0.3522], ["O", "4d", 0, 0.5, 0.25], ["Se", "2a", 0, 0, 0]], "relaxed_in": "r²SCANh", "starting_structure": "a calculated one from the Materials Project", "before_relaxation": {"space_group": "I4/mmm", "cell": {"a": 3.891, "c": 12.249}, "sites": [["Bi", "4e", 0, 0, 0.3527], ["O", "4d", 0, 0.5, 0.25], ["Se", "2a", 0, 0, 0]]}}, "values": {"volume_Å3_per_atom": 18.44, "density_g_per_cm3": 9.53, "formation_energy_eV_per_atom": -1.014, "band_gap_eV": 1.31, "least_direct_gap_eV": 2.31, "magnetic_order": "none"}, "notes_on_the_results": {"notes": ["Relaxed Bi₂O₂Se: space group I4/mmm, 5 atoms in the primitive cell, 18.44 Å³ per atom, 9.53 g/cm³", "Neighbours: Bi has 4 O at 2.31 Å and 4 Se at 3.29 Å. O has 4 Bi at 2.31 Å. Se has 8 Bi at 3.29 Å. The shortest Bi–Bi distance is 3.62 Å.", "Formation energy: −1.014 eV per atom, from rhombohedral Bi (space group R-3m), O₂ molecules and trigonal Se (space group P3_121).", "Magnetism: no moments.", "r²SCAN had relaxed the crystal to 18.62 Å³ per atom.", "Band gap (r²SCANh): 1.31 eV, indirect, from the zone-boundary point k = (0.5, 0, 0.5) to Γ. The least direct gap is 2.31 eV, at Γ. Spin–orbit coupling, which is left out, may narrow or close this gap. In our tests on 266 insulators with bismuth, pooled over methods from PBE and r²SCAN to hybrids and G₀W₀, it took 0.45 eV off the gap in the median, and up to 1.7. On this structure r²SCAN's gap is 0.86 eV, and its least direct gap is 1.82 eV. Here k is in the reciprocal axes of the conventional cell."]}, "run_times": {"this_calculation": ["r²SCAN single point, 3 runs (5 atoms): from 4 s (512 k-points) to 7 s (147 k-points) on 4 vCPUs, summing to 16 s.", "r²SCAN relaxation, 2 runs (5 atoms): 10 s (243 k-points, 5 steps) and 12 s (400 k-points, 2 steps) on 4 vCPUs.", "r²SCANh relaxation (5 atoms, 147 k-points, 6 steps): 6.9 min on 16 vCPUs (AMD EPYC).", "r²SCAN single point with band energies, 2 runs (5 atoms, 243 k-points): 4 s (bands at 19 k-points) and 5 s (bands at 128 k-points) on 4 vCPUs.", "r²SCANh single point (5 atoms, 147 k-points): 17 s on 16 vCPUs (Intel Xeon).", "r²SCANh single point with band energies (5 atoms, 147 k-points, bands at 4 k-points): 46 s on 16 vCPUs (Intel Xeon).", "Together these used 2.2 vCPU-hours."]}}